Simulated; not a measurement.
{"formula": "BiAlS", "space_group": "C2/m", "property": "Bader charges", "method": {"name": "r²SCAN+rVV10, with Bader's analysis of the density", "program": "our DFT code", "known_error": "In our tests on over 100 crystals, our DFT code's and VASP's mean charges of an element differed by 0.01 e in the median, and by about 0.3 e at most, in perchlorates, where our DFT code's match a calculation with all the electrons."}, "notes": ["A Bader charge is not an oxidation state: in a salt it's usually smaller, and in an alloy it also counts how the atoms share the space.", "Our own script averages the atoms' charges, and gives any maximum of the density on a bond between two like atoms of a non-metal or metalloid to those atoms.", "Electrons between the atoms, as in an electride, count as an atom's unless the density has a maximum there.", "The values leave out spin–orbit coupling."], "structure": {"cell": {"a": 16.747, "b": 3.425, "c": 6.035, "beta": 102.91}, "sites": [["Bi", "4i", 0.053, 0, 0.2397], ["Al", "4i", 0.1754, 0, 0.0127], ["S", "4i", 0.3112, 0, 0.2281]], "relaxed_in": "r²SCAN+rVV10", "starting_structure": "a calculated one from the Alexandria database"}, "values": {"mean_charges_e": {"Bi": -0.42, "Al": 2.04, "S": -1.62}, "mean_basin_volumes_Å3": {"Bi": 42.2, "Al": 8.0, "S": 34.2}}, "ground_state": {"method": "r²SCAN+rVV10", "program": "our DFT code", "energy_above_hull_meV_per_atom": 70, "magnetic_order": "none"}, "notes_on_the_results": {"notes": ["The remaining notes are on the crystal's structure and ground state.", "The crystal's relaxation began in space group P-1 with 6 atoms in the primitive cell, and ended within 0.03 Å of the higher symmetry of space group C2/m."]}, "run_times": {"this_property": ["Our DFT code, r²SCAN+rVV10 single point with Bader charges (6 atoms, 560 k-points): 14 s on 16 vCPUs (AMD EPYC)."]}}